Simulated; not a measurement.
{"formula": "HoPO4", "space_group": "I4_1/amd", "property": "the electronic and static permittivities, Born charges and optical vibrations at Γ", "method": {"name": "the dielectric response, starting from the crystal as relaxed in LDA", "program": "our DFT code", "run_in": "LDA", "as_run": ["Our DFT code calculated the response to a field and the vibrations at Γ by perturbation theory in LDA, for the relaxed crystal."], "by_quantity": ["birefringence: LDA, of the electrons alone, at long wavelengths; in size", "refractive index: LDA, of the electrons alone, at long wavelengths"], "in_general": "Perturbation theory gives the electronic permittivity and, except in most magnets, the Born charges. Where it can't take the ground state's functional, another stands in. Harmonic vibrations give the ions' part. Against measurements, r²SCAN's electronic permittivity was typically 5% off (HSE06's 2%), at worst 31% high or 66% low, and the top frequency 3%. Across 120 crystals, r²SCAN's static permittivity was typically 4% off below 20, and 21% above. Our DFT code gives the electrons' response and force constants. A repeat uses VASP. Our own scripts take slopes where runs give only forces or Berry phases, impose symmetry and sum rules, find the modes, and apply Gonze and Lee's formulas.", "caveats": ["Our PAW files hold the 4f electrons of Ho in the core, as those of a trivalent ion, so its 4f moments and levels are left out unless a method treats that shell by name."]}, "notes": ["Our DFT code calculated the response to a field and the vibrations at Γ by perturbation theory in LDA, for the relaxed crystal."], "values": {"electronic_permittivity": 3.36, "static_permittivity": 8.5, "refractive_index": 1.834, "birefringence": 0.101, "lowest_optical_vibration_at_Γ_in_cm⁻¹": 107, "highest_vibration_at_Γ_without_the_longitudinal_shift_in_cm⁻¹": 1069, "highest_vibration_at_Γ_with_the_longitudinal_shift_in_cm⁻¹": 1191}, "structure": {"origin_choice": 2, "cell": {"a": 6.776, "c": 5.93}, "sites": [["Ho", "4a", 0, 0.75, 0.125], ["P", "4b", 0, 0.25, 0.375], ["O", "16h", 0, 0.0731, 0.2128]], "relaxed_in": "LDA", "starting_structure": "a measured one from the Crystallography Open Database"}, "notes_on_the_results": {"notes": ["Electronic permittivity ε∞, with the ions held: 3.24 in the plane of a and b and 3.61 along c, with a mean of 3.36. Well below the gap and above the vibrations, the mean gives a refractive index of 1.834, and the birefringence is 0.101, with the higher index for a field along c.", "Born charges in e, as means over directions: Ho +3.94, P +3.78 (principal values +3.43, +3.43 and +4.48), O −1.93 (principal values −2.95, −1.81 and −1.03).", "Static permittivity, with the ions free and the cell held: 8.06 in the plane of a and b and 9.28 along c, with a mean of 8.47. Of the 5.10 that the ions add to the mean, 2.24 comes from the vibration at 211 cm⁻¹ (kinetic energy 52% O, 33% Ho and 15% P), 1.47 from that at 280 cm⁻¹ (55% O, 35% Ho and 10% P) and 0.55 from that at 994 cm⁻¹ (60% O and 40% P). The polar vibrations' mean frequency, weighted by what each adds and taken over inverse squares, is 264 cm⁻¹.", "Optical vibrations at Γ, without the longitudinal shift, run from 107 to 1069 cm⁻¹, and number 33. The lowest one's kinetic energy is 100% O, and the highest one's 61% O and 39% P. With the field that a long polar wave brings, the highest frequency in any direction is 1191 cm⁻¹, and that vibration's kinetic energy is 54% O and 46% P."]}, "run_times": {"this_calculation": ["Our DFT code, LDA DFPT Γ-point phonons, permittivity and Born charges with their ground state (12 atoms, 4×4×4 k-mesh): 1.9 min on 4 vCPUs (Intel Xeon)."]}}